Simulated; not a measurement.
{"formula": "C6H6S6", "space_group": "P2_1/c", "property": "band gap under pressure", "method": {"name": "r²SCAN+rVV10, from cells of slightly less and more volume with the shape and atoms relaxed, at 0 K", "program": "dft", "known_error": "In our tests of r²SCAN on nine mostly stiff crystals without moments, the gap's dE/d ln V was on average 1.0 eV from the measured one and its dE/dP 7 meV per GPa, though a soft crystal's error per GPa can be many times that."}, "notes": ["Its molecules, chains or layers are only weakly bound to one another, so the modulus, and any slope per GPa, is rough.", "The remaining notes are on the crystal's structure and ground state.", "In a crystal of molecules, the gap in r²SCAN+rVV10 was typically 35 to 45% narrower than by G₀W₀ in our tests."], "caution": "The crystal's structure or ground state is in some doubt; see the notes after the results.", "values": {"gap_slope_with_pressure_meV_per_GPa": -80.0, "gap_slope_with_log_volume_eV": 1.12, "least_direct_gap_slope_with_log_volume_eV": 1.12, "hydrostatic_bulk_modulus_GPa": 14.0}, "structure": {"cell": {"a": 8.021, "b": 6.016, "c": 10.131, "beta": 103.6}, "sites": [["C", "4e", 0.069, 0.0606, 0.4728], ["C", "4e", 0.3915, 0.7245, 0.5675], ["C", "4e", 0.3991, 0.5741, 0.1252], ["H", "4e", 0.018, 0.2187, 0.4267], ["H", "4e", 0.5028, 0.6164, 0.5933], ["H", "4e", 0.5182, 0.525, 0.1949], ["S", "4e", 0.1356, 0.5904, 0.8376], ["S", "4e", 0.2206, 0.6223, 0.4419], ["S", "4e", 0.2538, 0.1429, 0.606]], "relaxed_in": "r²SCAN+rVV10", "starting_structure": "a measured one from the Crystallography Open Database"}, "ground_state": {"method": "r²SCAN+rVV10", "program": "dft", "energy_above_hull_meV_per_atom": 220, "band_gap_eV": 2.49, "magnetic_order": "none"}, "notes_on_the_results": {"notes": ["With 2% less and more volume (steps of 0.02 in ln V), and the shape and atoms relaxed, the pressure changes by +0.30 and −0.26 GPa, which is a bulk modulus of 14.0 GPa. Each 1% of volume changes a by 0.32%, b by 0.29% and c by 0.44%, and the angles too.", "The r²SCAN+rVV10 gap changes by −21 meV when squeezed and by +23 meV when stretched, so dE/d ln V is 1.12 eV and dE/dP is −80.0 meV per GPa.", "The gap stays direct, so the least direct gap has nearly the same slope.", "The remaining notes are on the crystal's structure and ground state.", "Another structure of this formula, a measured one (COD 2007879) in space group P2_1/c too, made of separate C₄H₄S₄ molecules, lies 67 meV per atom below the crystal."]}, "run_times": {"this_property": ["r²SCAN+rVV10 relaxation in a fixed cell, 7 runs (36 atoms, 80 k-points): from 20 s (1 step) to 60 s (9 steps) on 16 vCPUs, summing to 4.0 min.", "r²SCAN+rVV10 single point with band energies, 3 runs (36 atoms, 24 k-points): from 8 s (bands at 55 k-points) to 17 s (bands at 47 k-points) on 16 vCPUs (Intel Xeon), summing to 35 s.", "Together these used 74 vCPU-minutes."]}}